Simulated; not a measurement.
{"formula": "C12H6F4", "space_group": "P-1", "property": "effective masses", "method": {"name": "r²SCAN+rVV10 without spin–orbit coupling or phonons, as the bare bands' conductivity masses, averaged over each edge's carriers at 300 K", "program": "The DFT code and BoltzTraP2 26.3.1"}, "notes": ["A carrier's mass is the harmonic mean over directions.", "The distance to the next band is the least at one k-point, among the states within 0.1 eV of the edge.", "Values are capped at 50 mₑ. A heavier mass is only rough, and the interpolation's noise can make it far too light.", "Coordinates of k are in the reciprocal axes of the conventional cell.", "The remaining notes are on the crystal's structure and ground state.", "In a crystal of molecules, the gap in r²SCAN+rVV10 was typically 35 to 45% narrower than by G₀W₀ in our tests."], "caution": "Some of these results are doubtful; see the notes after them.", "structure": {"cell": {"a": 5.028, "b": 6.92, "c": 7.423, "alpha": 107.97, "beta": 99.44, "gamma": 107.31}, "sites": [["C", "2i", 0.0719, 0.3208, 0.1528], ["C", "2i", 0.2113, 0.8387, 0.9235], ["C", "2i", 0.3158, 0.457, 0.2205], ["C", "2i", 0.3486, 0.9448, 0.1264], ["C", "2i", 0.3728, 0.9009, 0.8001], ["C", "2i", 0.3907, 0.384, 0.6998], ["H", "2i", 0.2954, 0.3634, 0.818], ["H", "2i", 0.2534, 0.435, 0.6091], ["H", "2i", 0.3844, 0.2252, 0.6057], ["F", "2i", 0.2048, 0.9007, 0.2538], ["F", "2i", 0.2566, 0.8056, 0.6046]], "relaxed_in": "r²SCAN+rVV10", "starting_structure": "a measured one from the Crystallography Open Database"}, "values": {"electron_mass_mₑ": 2.0, "electron_masses_by_direction_mₑ": {"at 14° from a": 0.87, "at 3° from b": 3.1, "normal to the ab plane": "over 50"}, "electron_density_of_states_mass_mₑ": 3.6, "effective_density_of_conduction_states_at_300_K_per_cm3": 1.7e+20, "conduction_bottom_at": "zone-boundary point k = (0.5, −0.5, 0)", "distance_to_the_next_conduction_band_eV": 1.65, "hole_mass_mₑ": 5.9, "hole_masses_by_direction_mₑ": {"at 4° from a": 2.2, "at 22° from the normal to the ac plane": 22, "at 10° from [01−1]": "over 50"}, "hole_density_of_states_mass_mₑ": 8.8, "effective_density_of_valence_states_at_300_K_per_cm3": 6.6e+20, "valence_top_at": "zone-boundary point k = (0.5, −0.5, 0.5)", "distance_to_the_next_valence_band_eV": 0.48}, "ground_state": {"method": "r²SCAN+rVV10", "program": "dft", "energy_above_hull_meV_per_atom": 440, "magnetic_order": "none"}, "notes_on_the_results": {"notes": ["Electrons, whose edge lies at the zone-boundary point k = (0.5, −0.5, 0): 0.87 mₑ at 14° from a, 3.08 at 3° from b and 80 normal to the ab plane, with a harmonic mean of 2.02. Their density-of-states mass, with all bands and valleys, is 3.56 mₑ. At the edge's own wavevector, the next band lies 1.80 eV higher. Among the states within 0.1 eV of the edge, that vertical distance falls to about 1.65 eV.", "Holes, whose edge lies at the zone-boundary point k = (0.5, −0.5, 0.5): 2.24 mₑ at 4° from a, 21.9 at 22° from the normal to the ac plane and 74 at 10° from [01−1], with a harmonic mean of 5.94. Their density-of-states mass, with all bands and valleys, is 8.84 mₑ. At the edge's own wavevector, the next band lies 0.72 eV lower. Among the states within 0.1 eV of the edge, that vertical distance falls to about 0.48 eV.", "The remaining notes are on the crystal's structure and ground state.", "Its volume ends 7% smaller than in the measured structure from which it began. The calculation leaves out thermal and zero-point expansion."], "on_the_method": {"known_error": "We have no test on crystals of molecules or on bands as narrow as its holes', whose masses depend strongly on the functional, and whose real carriers often hop as small polarons."}}, "run_times": {"this_property": ["r²SCAN+rVV10 single point with band energies, 5 runs (22 atoms, 48 k-points): from 10 s (bands at 122 k-points) to 13 s (bands at 320 k-points) on 16 vCPUs (AMD EPYC), summing to 59 s.", "BoltzTraP2, band interpolation and Boltzmann transport (22 atoms, 2 bands, 654 irreducible k-points): 8 s on 4 vCPUs (AMD EPYC).", "Together these used 16 vCPU-minutes."]}}